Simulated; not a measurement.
{"formula": "CsYSnBr6", "space_group": "P312", "property": "refractive index and optical absorption", "method": {"name": "r²SCAN+rVV10 by independent particles, moved to HSE06's gap, without excitons, local fields, phonons or spin–orbit coupling", "program": "dft", "known_error": "In our tests on 54 crystals with direct gaps over 1.2 eV, it missed the refractive index measured below the gap by 3% on average, while Abbe numbers were about a quarter too high, and absorption near the edge was often only half the measured."}, "notes": ["The onsets rest on HSE06's gap, which is too narrow in such halides, and leave out excitons, which lower a real edge and so take back part of that error. In our tests on five, that gap lay from 1.5 eV under the measured edge of absorption to 0.3 above it.", "Coordinates of k are in the reciprocal axes of the conventional cell.", "The remaining notes are on the crystal's structure and ground state.", "The gap of a halide in r²SCAN+rVV10 is typically 25 to 35% too narrow, by our tests.", "With spin–orbit coupling a gap in r²SCAN+rVV10 is usually too narrow, so it needn't be nearer the real one than the gap without."], "caution": "Some of these results are doubtful; see the notes after them.", "values": {"refractive_index_at_long_wavelengths": 1.87, "electronic_permittivity": 3.49, "refractive_index_at_589_nm": 1.94, "refractive_index_at_589_nm_by_polarisation": {"across c": 1.96, "along c": 1.89}, "birefringence_at_long_wavelengths": 0.048, "birefringence_at_589_nm": 0.065, "abbe_number": 17, "onset_of_direct_absorption_at_1_per_μm_eV": 4.17, "onset_above_band_gap_eV": 0.0, "onset_of_direct_absorption_at_10_per_μm_eV": 4.24, "direct_absorption_at_589_nm_per_μm": 0, "efficiency_of_an_ideal_solar_cell_0.5_μm_thick_by_direct_absorption_percent": 0.0}, "structure": {"cell": {"a": 7.557, "c": 7.457}, "sites": [["Cs", "1a", 0, 0, 0], ["Y", "1d", "1/3", "2/3", 0.5], ["Sn", "1f", "2/3", "1/3", 0.5], ["Br", "6l", 0.0166, 0.3896, 0.2779]], "relaxed_in": "r²SCAN+rVV10", "starting_structure": "a calculated one from the Alexandria database"}, "ground_state": {"method": "r²SCAN+rVV10", "program": "dft", "energy_above_hull_meV_per_atom": 49, "magnetic_order": "none"}, "notes_on_the_results": {"notes": ["Every transition is moved up by 0.54 eV, which makes the least direct gap 4.17 eV, as in HSE06. That is also its band gap.", "The transition across r²SCAN+rVV10's least direct gap, at a point near k = (0.67, −0.33, 0.27), is allowed: its Kane energy 2|p|²/m is 2.16 eV, as a mean over polarisations (3.2 across c and 0.00 along c).", "Some polarisation reaches 1 per μm at 4.17 eV, and at 4.38 eV all of them do, a spread of 0.21 eV. By axis, it is first reached at 4.17 eV across c and 4.38 eV along c.", "Up to 11 eV, the mean ε₂, smoothed by 0.1 eV, has 5 peaks, of which the lowest in energy and the most prominent are 6.0 at 4.5 eV, 5.4 at 6.0 eV, 3.6 at 7.8 eV and 3.1 at 10.7 eV.", "Spin–orbit coupling, which is left out, narrows the least direct gap by 0.23 eV, and may move the onsets by as much."]}, "run_times": {"this_property": ["HSE06 single point with band energies (9 atoms, 3×3×3 k-mesh, bands at 5 k-points): 19 s on 16 vCPUs (AMD EPYC).", "r²SCAN+rVV10 single point with independent-particle optics (9 atoms, 4×4×4 k-mesh, 105 bands, k·p interpolation between the k-points): 42 s on 4 vCPUs (Intel Xeon).", "r²SCAN+rVV10 single point with independent-particle optics (9 atoms, 4×4×4 k-mesh, 1 k-point for the optics, 34 empty bands): 26 s on 4 vCPUs (Intel Xeon).", "Together these used 9.6 vCPU-minutes."]}}